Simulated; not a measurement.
{"formula": "YbNi2Sn", "space_group": "Fm-3m", "property": "a calculation that gave no result", "of": {"calculation": "a metal's optical spectrum", "settings": {"wavelength": 633, "thickness": 10, "windows": true}}, "method": {"name": "a metal's optical spectrum, for the crystal as relaxed in r²SCAN", "program": "dft"}, "notes": ["The remaining notes are on the crystal's structure and ground state.", "r²SCAN binds trivalent Yb too weakly, by about 0.6 eV for each Yb atom beyond its usual error, and divalent YbCl₂ by 0.4, in our tests against measurement. It also puts Yb's filled 4f levels too high, which narrows the gap of a compound of divalent Yb or closes it."], "caution": "The crystal's structure or ground state is in some doubt; see the notes after the results.", "structure": {"cell": {"a": 6.389}, "sites": [["Yb", "4a", 0, 0, 0], ["Ni", "8c", 0.25, 0.25, 0.25], ["Sn", "4b", 0.5, 0.5, 0.5]], "relaxed_in": "r²SCAN", "starting_structure": "a measured one from the Crystallography Open Database"}, "ground_state": {"method": "r²SCAN", "program": "dft", "energy_above_hull_meV_per_atom": 124, "magnetic_order": "ferromagnetic", "kind_of_order_is_decided_in_this_method": false}, "notes_on_the_results": {"notes": ["The electrons settled in another state when the spectrum was calculated.", "The remaining notes are on the crystal's structure and ground state.", "The magnetic order is undecided, since the lowest states are too close to rank with confidence. DFT often gives a metal weak moments that the real one lacks, so this one's may not be real."]}, "run_times": {"this_calculation": ["r²SCAN single point with independent-particle optics, with its SCF unconverged (8 atoms, 1,728 k-points, 70 empty bands, spin-polarised): 3.3 min on 16 vCPUs (AMD EPYC).", "r²SCAN single point with independent-particle optics (8 atoms, 1,728 k-points, 70 empty bands, spin-polarised): 31 min on 32 vCPUs (AMD EPYC).", "Together these used 17 vCPU-hours."]}}